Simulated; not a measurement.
{"series": "AlN with n Zn on cation sites and n Hf on cation sites, in a cell of 48 formula units, as a film at -2% strain", "what_changes": "the number n", "about": "These values are gathered from the members' own records, and the series may have further members that aren't given here. A pair of members is compared in the methods that have both. The methods disagree on it if two put it in opposite orders, each by more than any stated margin, and it's otherwise too close to tell if one is within that margin. Signs are counted likewise. A percentage is null where the mean size is within the margin. Agreement between methods doesn't show that they're right.", "quantities": [{"quantity": "the wurtzite phase's gap, in eV", "methods_and_checks": ["DFT, from structures that the learned potential PET-MAD proposed. Each semilocal functional has its own relaxations, and any other method is a single point on those of r²SCAN+rVV10. A film is a bulk cell, strained from its own composition's stress-free wurtzite phase. The gap counts a defect's level. The nearest checks against measurements follow. The HSE06 gap, against AlScN, AlBN, AlYN and ZnMgO films: 12% off on 13 values (mark 10%); the changes are 39% off; 7 of 8 go the right way. This missed our marks."], "members": [{"member": "n = 0 (Al48N48)", "r²SCAN+rVV10": 5.27, "r²SCAN": 5.27, "PBEsol": 4.45, "LDA": 4.77, "HSE06": 6.02, "G₀W₀@r²SCAN": 6.83}, {"member": "n = 4 (Al40Zn4Hf4N48)", "r²SCAN+rVV10": 2.94, "r²SCAN": 2.96, "PBEsol": 2.53, "LDA": 2.52, "HSE06": 3.76}, {"member": "n = 8 (Al32Zn8Hf8N48)", "r²SCAN+rVV10": 2.22, "r²SCAN": 2.25, "PBEsol": 1.85, "LDA": 1.82, "HSE06": 3.01}], "agreement": {"margin": 0.03, "all methods": {"on_each_member's_sign": {"agree": 3, "disagree": 0}, "on_each_pair's_order": {"agree": 3, "disagree": 0}}, "r²SCAN against r²SCAN+rVV10": {"on_each_member's_sign": {"agree": 3, "disagree": 0}, "on_each_pair's_order": {"agree": 3, "disagree": 0}, "mean_difference": 0.0167, "mean_absolute_difference_as_percent_of_the_mean_size": 0.5, "mean_absolute_difference_in_changes_between_members_as_percent_of_their_mean_size": 1.0}, "PBEsol against r²SCAN+rVV10": {"on_each_member's_sign": {"agree": 3, "disagree": 0}, "on_each_pair's_order": {"agree": 3, "disagree": 0}, "mean_difference": -0.533, "mean_absolute_difference_as_percent_of_the_mean_size": 15.3, "mean_absolute_difference_in_changes_between_members_as_percent_of_their_mean_size": 14.8}, "LDA against r²SCAN+rVV10": {"on_each_member's_sign": {"agree": 3, "disagree": 0}, "on_each_pair's_order": {"agree": 3, "disagree": 0}, "mean_difference": -0.44, "mean_absolute_difference_as_percent_of_the_mean_size": 12.7, "mean_absolute_difference_in_changes_between_members_as_percent_of_their_mean_size": 3.3}, "HSE06 against r²SCAN+rVV10": {"on_each_member's_sign": {"agree": 3, "disagree": 0}, "on_each_pair's_order": {"agree": 3, "disagree": 0}, "mean_difference": 0.787, "mean_absolute_difference_as_percent_of_the_mean_size": 22.6, "mean_absolute_difference_in_changes_between_members_as_percent_of_their_mean_size": 2.3}}}, {"quantity": "the barrier to uniform reversal by the layered hexagonal structure, in meV per formula unit", "methods_and_checks": ["DFT, from structures that the learned potential PET-MAD proposed. Each semilocal functional has its own relaxations, and any other method is a single point on those of r²SCAN+rVV10. A film is a bulk cell, strained from its own composition's stress-free wurtzite phase. A barrier is its top over the starting state, so it leaves out the larger climb from any lower structure on the way. Barriers have no measured values. The nearest checks against measurements follow, for r²SCAN+rVV10. The steepest slope of a uniform reversal's energy against its polarisation, in stress-free cells, against alloy films' coercive fields: 4.0 times as large on 9 values (mark 50%). This missed our marks. In clamped AlScN it's 6 times. Films switch by nuclei and moving walls. That slope's relative changes, against those of coercive fields: the changes are 39% off; 12 of 14 go the right way. This met our marks."], "members": [{"member": "n = 0 (Al48N48)", "r²SCAN+rVV10": 609.6, "r²SCAN": 611.4, "PBEsol": 567.5, "LDA": 583.8, "HSE06": 603.5, "RPA@r²SCAN": 605.1}, {"member": "n = 4 (Al40Zn4Hf4N48)", "r²SCAN+rVV10": 508.5, "r²SCAN": 508.8, "PBEsol": 470.6, "LDA": 485.4, "HSE06": 505.9}, {"member": "n = 8 (Al32Zn8Hf8N48)", "r²SCAN+rVV10": 455.4, "r²SCAN": 456.2, "PBEsol": 420.7, "LDA": 432.9, "HSE06": 457.9}], "agreement": {"margin": 2.0, "all methods": {"on_each_member's_sign": {"agree": 3, "disagree": 0}, "on_each_pair's_order": {"agree": 3, "disagree": 0}}, "r²SCAN against r²SCAN+rVV10": {"on_each_member's_sign": {"agree": 3, "disagree": 0}, "on_each_pair's_order": {"agree": 3, "disagree": 0}, "mean_difference": 0.967, "mean_absolute_difference_as_percent_of_the_mean_size": 0.2, "mean_absolute_difference_in_changes_between_members_as_percent_of_their_mean_size": 1.0}, "PBEsol against r²SCAN+rVV10": {"on_each_member's_sign": {"agree": 3, "disagree": 0}, "on_each_pair's_order": {"agree": 3, "disagree": 0}, "mean_difference": -38.2, "mean_absolute_difference_as_percent_of_the_mean_size": 7.3, "mean_absolute_difference_in_changes_between_members_as_percent_of_their_mean_size": 4.8}, "LDA against r²SCAN+rVV10": {"on_each_member's_sign": {"agree": 3, "disagree": 0}, "on_each_pair's_order": {"agree": 3, "disagree": 0}, "mean_difference": -23.8, "mean_absolute_difference_as_percent_of_the_mean_size": 4.5, "mean_absolute_difference_in_changes_between_members_as_percent_of_their_mean_size": 2.1}, "HSE06 against r²SCAN+rVV10": {"on_each_member's_sign": {"agree": 3, "disagree": 0}, "on_each_pair's_order": {"agree": 3, "disagree": 0}, "mean_difference": -2.07, "mean_absolute_difference_as_percent_of_the_mean_size": 0.7, "mean_absolute_difference_in_changes_between_members_as_percent_of_their_mean_size": 5.6}}}, {"quantity": "the barrier on the lowest free path found, in meV per formula unit", "methods_and_checks": ["DFT, from structures that the learned potential PET-MAD proposed. Each semilocal functional has its own relaxations, and any other method is a single point on those of r²SCAN+rVV10. A film is a bulk cell, strained from its own composition's stress-free wurtzite phase. A barrier is its top over the starting state, so it leaves out the larger climb from any lower structure on the way. On a free path the rows of atoms needn't reverse in step, so its barrier depends on the cell's size. The main method is r²SCAN+rVV10. The other methods have only the saddle that is highest in the main one. Barriers have no measured values. The nearest checks against measurements follow, for r²SCAN+rVV10. The steepest slope of a uniform reversal's energy against its polarisation, in stress-free cells, against alloy films' coercive fields: 4.0 times as large on 9 values (mark 50%). This missed our marks. In clamped AlScN it's 6 times. Films switch by nuclei and moving walls. That slope's relative changes, against those of coercive fields: the changes are 39% off; 12 of 14 go the right way. This met our marks."], "members": [{"member": "n = 0 (Al48N48)", "r²SCAN+rVV10": 106.1, "r²SCAN": 101.7, "PBEsol": 104.1, "LDA": 108.2, "HSE06": 102.7}, {"member": "n = 4 (Al40Zn4Hf4N48)", "r²SCAN+rVV10": 94.9, "r²SCAN": 90.2, "PBEsol": 92.7, "LDA": 97.3, "HSE06": 90.0}, {"member": "n = 8 (Al32Zn8Hf8N48)", "r²SCAN+rVV10": 73.2, "r²SCAN": 69.6, "PBEsol": 71.2, "LDA": 74.5, "HSE06": 68.2}], "agreement": {"margin": 2.0, "all methods": {"on_each_member's_sign": {"agree": 3, "disagree": 0}, "on_each_pair's_order": {"agree": 3, "disagree": 0}}, "r²SCAN against r²SCAN+rVV10": {"on_each_member's_sign": {"agree": 3, "disagree": 0}, "on_each_pair's_order": {"agree": 3, "disagree": 0}, "mean_difference": -4.23, "mean_absolute_difference_as_percent_of_the_mean_size": 4.6, "mean_absolute_difference_in_changes_between_members_as_percent_of_their_mean_size": 3.3}, "PBEsol against r²SCAN+rVV10": {"on_each_member's_sign": {"agree": 3, "disagree": 0}, "on_each_pair's_order": {"agree": 3, "disagree": 0}, "mean_difference": -2.07, "mean_absolute_difference_as_percent_of_the_mean_size": 2.3, "mean_absolute_difference_in_changes_between_members_as_percent_of_their_mean_size": 0.6}, "LDA against r²SCAN+rVV10": {"on_each_member's_sign": {"agree": 3, "disagree": 0}, "on_each_pair's_order": {"agree": 3, "disagree": 0}, "mean_difference": 1.93, "mean_absolute_difference_as_percent_of_the_mean_size": 2.1, "mean_absolute_difference_in_changes_between_members_as_percent_of_their_mean_size": 3.3}, "HSE06 against r²SCAN+rVV10": {"on_each_member's_sign": {"agree": 3, "disagree": 0}, "on_each_pair's_order": {"agree": 3, "disagree": 0}, "mean_difference": -4.43, "mean_absolute_difference_as_percent_of_the_mean_size": 4.9, "mean_absolute_difference_in_changes_between_members_as_percent_of_their_mean_size": 4.9}}}, {"quantity": "the polarisation that reverses by the layered hexagonal structure, in μC/cm²", "methods_and_checks": ["DFT, from structures that the learned potential PET-MAD proposed. Each semilocal functional has its own relaxations, and any other method is a single point on those of r²SCAN+rVV10. A film is a bulk cell, strained from its own composition's stress-free wurtzite phase. The nearest checks against measurements follow, for r²SCAN+rVV10. The polarisation, against the remanent one of AlScN, AlBN, AlYN, AlGdN, GaScN and ZnMgO films: 7% off on 15 values (mark 10%); the changes are 37% off; 6 of 6 go the right way. This met our marks."], "members": [{"member": "n = 0 (Al48N48)", "r²SCAN+rVV10": 144.7, "r²SCAN": 144.4, "PBEsol": 143.8, "LDA": 146.3}, {"member": "n = 4 (Al40Zn4Hf4N48)", "r²SCAN+rVV10": 136.5, "r²SCAN": 136.1, "PBEsol": 135.7, "LDA": 138.0}, {"member": "n = 8 (Al32Zn8Hf8N48)", "r²SCAN+rVV10": 131.8, "r²SCAN": 131.5, "PBEsol": 131.3, "LDA": 133.3}], "agreement": {"margin": 0.3, "all methods": {"on_each_member's_sign": {"agree": 3, "disagree": 0}, "on_each_pair's_order": {"agree": 3, "disagree": 0}}, "r²SCAN against r²SCAN+rVV10": {"on_each_member's_sign": {"agree": 3, "disagree": 0}, "on_each_pair's_order": {"agree": 3, "disagree": 0}, "mean_difference": -0.333, "mean_absolute_difference_as_percent_of_the_mean_size": 0.2, "mean_absolute_difference_in_changes_between_members_as_percent_of_their_mean_size": 0.8}, "PBEsol against r²SCAN+rVV10": {"on_each_member's_sign": {"agree": 3, "disagree": 0}, "on_each_pair's_order": {"agree": 3, "disagree": 0}, "mean_difference": -0.733, "mean_absolute_difference_as_percent_of_the_mean_size": 0.5, "mean_absolute_difference_in_changes_between_members_as_percent_of_their_mean_size": 3.1}, "LDA against r²SCAN+rVV10": {"on_each_member's_sign": {"agree": 3, "disagree": 0}, "on_each_pair's_order": {"agree": 3, "disagree": 0}, "mean_difference": 1.53, "mean_absolute_difference_as_percent_of_the_mean_size": 1.1, "mean_absolute_difference_in_changes_between_members_as_percent_of_their_mean_size": 0.8}}}]}